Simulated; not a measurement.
{"formula": "C6H6B2O4F2", "space_group": "P-1", "property": "spin–orbit splittings at the band edges", "method": {"name": "r²SCAN with spin–orbit coupling", "program": "dft", "known_error": "In our tests on 11 semiconductors with no atom heavier than tellurium, r²SCAN's split-off energies were typically 5% under the measured ones (in Carrier and Wei, arXiv:cond-mat/0403409), while its gaps are usually too narrow, and its spin splittings have had only one test against measurement (Sakano et al., arXiv:1205.3005)."}, "notes": ["The bands, and so the gap, were made self-consistent with spin–orbit coupling, with no atom moved.", "The crystal has an inversion, which with time reversal keeps every level twofold, so no band's spins are split.", "Coordinates of k are in the reciprocal axes of the conventional cell.", "The remaining notes are on the crystal's structure and ground state.", "In a crystal of molecules, the gap in r²SCAN+rVV10 was typically 35 to 45% narrower than by G₀W₀ in our tests."], "values": {"r²SCAN_gap_without_the_coupling_eV": 3.07, "r²SCAN_gap_with_the_coupling_eV": 3.07, "valence_top_at": "zone-boundary point k = (0.5, 0, 0)", "conduction_bottom_at": "zone-boundary point k = (0.5, 0, 0)", "valence_spin_splitting_meV": 0, "valence_spin_splitting_coefficient_α_eV_Å": 0, "conduction_spin_splitting_meV": 0, "conduction_spin_splitting_coefficient_α_eV_Å": 0}, "structure": {"cell": {"a": 4.922, "b": 5.106, "c": 7.377, "alpha": 72.89, "beta": 85.21, "gamma": 87.7}, "sites": [["C", "2i", 0.0114, 0.1354, 0.1437], ["C", "2i", 0.1925, 0.0468, 0.8539], ["C", "2i", 0.2086, 0.1804, 0.9902], ["H", "2i", 0.2451, 0.5095, 0.4034], ["H", "2i", 0.3678, 0.7355, 0.6122], ["H", "2i", 0.3752, 0.3191, 0.9764], ["B", "2i", 0.0265, 0.2867, 0.2992], ["O", "2i", 0.1928, 0.6878, 0.5794], ["O", "2i", 0.2664, 0.4005, 0.3131], ["F", "2i", 0.3893, 0.0988, 0.7084]], "relaxed_in": "r²SCAN+rVV10", "starting_structure": "a measured one from the Crystallography Open Database"}, "ground_state": {"method": "r²SCAN+rVV10", "program": "dft", "energy_above_hull_meV_per_atom": 270, "magnetic_order": "none"}, "notes_on_the_results": {"notes": ["Without the coupling, neither edge is a threefold level that lies clear of the other bands, so no split-off energy is given.", "The remaining notes are on the crystal's structure and ground state.", "Its volume ends 5% smaller than in the measured structure from which it began. The calculation leaves out thermal and zero-point expansion."]}, "run_times": {"this_property": ["r²SCAN single point (20 atoms, 60 k-points): 10 s on 4 vCPUs (AMD EPYC).", "r²SCAN single point (20 atoms, 240 k-points): 9 s on 16 vCPUs (AMD EPYC).", "r²SCAN single point with band energies, 2 runs (20 atoms, 60 k-points): 5 s (bands at 30 k-points) and 7 s (bands at 180 k-points) on 16 vCPUs (AMD EPYC).", "r²SCAN+SOC single point with band energies (20 atoms, 60 k-points, with a search for the band edges over many further k-points): 12 s on 16 vCPUs (AMD EPYC).", "Together these used 9.5 vCPU-minutes."]}}